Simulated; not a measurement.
{"formula": "Mg3ZrCo8", "space_group": "R3m", "property": "relaxed structure and formation energy", "method": {"name": "r²SCAN", "program": "dft", "known_error": "On magnetic metals in our tests, it missed measured formation enthalpies by 0.08 eV per atom and volumes by 2% on average. Its competing phases and elements may have used any of our builds. Put on one zero, their energies agreed within 0.13 meV per atom in nine of ten, but about one magnetic run in fifty ended in another state."}, "notes": ["A learned potential took the relaxation's first steps, and DFT finished it. No distortion of lower symmetry was looked for, except any that an order of spins or orbitals brings, so the crystal may be unstable against one.", "The hull is built from a list of measured and predicted phases of these elements, in the same method. Most of those were relaxed by a learned potential and then loosely by DFT, which in a few left the potential's cell as it was.", "In our tests the cohesive energies of 22 transition metals missed by 0.4 eV per atom on average, and a compound carries its elements' errors in proportion.", "The states at the Fermi level are averaged over about 0.1 eV.", "A label such as Mg1 counts that element's sites, in the structure's order.", "The formation energy is relative to hcp Mg, ω-Zr (lower in r²SCAN than its usual form) and ferromagnetic fcc Co (lower in r²SCAN than its usual form).", "r²SCAN puts the magnetic metals Cr, Fe and Co too low in energy beside many of their compounds, so one that has been made can seem unstable, most of all where that element is among its competing phases. In our tests, the formation energies of CoSb, Co₂P, Zr₂Co, HfCo₂, FeGe, FeSi and Cr₃Si lay about 0.1 to 0.2 eV per atom above measured ones, but those of Pt's alloys with Cr or Fe (CrPt₃, FePt, FePt₃ and Fe₃Pt) lay about as far below.", "r²SCAN can give a metal moments that are too large, or that the real one lacks, and can choose the wrong order."], "values": {"formation_energy_eV_per_atom": -0.068, "energy_above_hull_meV_per_atom": 11, "cohesive_energy_eV_per_atom": 4.12, "band_gap_eV": 0.0, "states_at_fermi_level_per_eV_per_atom": 0.87, "unenhanced_sommerfeld_coefficient_mJ_per_K2_per_mol_of_atoms": 2.06, "density_g_per_cm3": 6.55, "volume_Å3_per_atom": 13.43, "magnetic_order": "ferromagnetic", "kind_of_order_is_decided_in_this_method": true, "net_moment_μB_per_formula_unit": 11.88, "dimensions_of_bonding": 3, "is_polar": true, "nearest_neighbours_Å": {"Co–Co": 2.41, "Mg–Co": 2.78, "Zr–Co": 2.84}, "neighbours": {"Mg1": "12 Co (6 at 2.81, 3 at 2.86 and 3 at 2.91 Å), 1 Mg at 2.91 Å and 3 Zr at 3.00 Å", "Mg2": "12 Co (3 at 2.81, 3 at 2.84 and 6 at 2.85 Å) and 4 Mg (1 at 2.91 and 3 at 2.94 Å)", "Mg3": "12 Co (3 at 2.78, 3 at 2.84 and 6 at 2.87 Å), 3 Mg at 2.94 Å and 1 Zr at 3.02 Å", "Zr": "12 Co (6 at 2.84 and 6 at 2.85 Å) and 4 Mg (3 at 3.00 and 1 at 3.02 Å)", "Co1": "6 Co (3 at 2.41 and 3 at 2.43 Å), 3 Zr at 2.85 Å and 3 Mg at 2.86 Å [icosahedron]", "Co2": "6 Co (3 at 2.41 and 3 at 2.44 Å) and 6 Mg at 2.84 Å [icosahedron]", "Co3": "6 Co (2 at 2.42, 3 at 2.43 and 1 at 2.44 Å), 4 Mg (1 at 2.81, 2 at 2.87 and 1 at 2.91 Å) and 2 Zr at 2.84 Å [icosahedron]", "Co4": "6 Co (2 at 2.41, 2 at 2.42 and 2 at 2.43 Å), 5 Mg (1 at 2.78, 2 at 2.81 and 2 at 2.85 Å) and 1 Zr at 2.85 Å [icosahedron]"}, "lowest_mixture_of_other_formulas": [{"formula": "Zr6Co23", "space_group": "Fm-3m", "share_of_atoms": 0.403, "formation_energy_eV_per_atom": -0.195, "structure_is_from": "the Materials Project"}, {"formula": "Co", "share_of_atoms": 0.347}, {"formula": "Mg", "share_of_atoms": 0.25}], "energy_above_that_mixture_meV_per_atom": 11}, "structure": {"cell": {"a": 4.852, "c": 23.707}, "sites": [["Mg", "3a", 0, 0, 0], ["Mg", "3a", 0, 0, 0.1227], ["Mg", "3a", 0, 0, 0.4943], ["Zr", "3a", 0, 0, 0.6216], ["Co", "3a", 0, 0, 0.3097], ["Co", "3a", 0, 0, 0.8085], ["Co", "9b", 0.167, 0.833, 0.8925], ["Co", "9b", 0.1662, 0.8338, 0.3928]], "relaxed_in": "r²SCAN", "before_relaxation": {"source": "a guess, made by putting other elements into a known structure and scaling its cell", "space_group": "R3m", "cell": {"a": 4.861, "c": 23.745}, "sites": [["Mg", "3a", 0, 0, 0], ["Mg", "3a", 0, 0, 0.1223], ["Mg", "3a", 0, 0, 0.4926], ["Zr", "3a", 0, 0, 0.6195], ["Co", "3a", 0, 0, 0.3086], ["Co", "3a", 0, 0, 0.8084], ["Co", "9b", 0.1656, 0.8344, 0.892], ["Co", "9b", 0.1666, 0.8334, 0.3913]]}}, "notes_on_the_results": {"notes": ["Another structure of this formula, one from Alexandria in space group P3m1, lies 1 meV per atom above the crystal, which counts as a tie, and has nearly the same volume."]}, "run_times": {"relaxation_and_ground_state": ["The learned potential PET-OMat, first guess at the structure, which DFT may not use (12 atoms): 7 s on 4 vCPUs (AMD EPYC).", "r²SCAN single point, 2 runs (12 atoms, spin-polarised): 51 s (64 k-points) and 80 s (242 k-points, light settings) on 4 vCPUs (Intel Xeon).", "r²SCAN single point (12 atoms, 242 k-points, spin-polarised, light settings): 3.0 min on 16 vCPUs (Intel Xeon).", "r²SCAN relaxation, 5 runs (spin-polarised): from 28 s (24 atoms, 128 k-points, 6 steps) to 67 s (24 atoms, 128 k-points, 8 steps) on 16 vCPUs (Intel Xeon), summing to 3.8 min.", "r²SCAN single point, 8 runs (12 atoms, 242 k-points, light settings): from 10 s to 35 s (spin-polarised) on 4 vCPUs (Intel Xeon), summing to 3.3 min.", "r²SCAN single point, 14 runs (spin-polarised): from 13 s (24 atoms, 121 k-points, light settings) to 45 s (24 atoms, 338 k-points) on 16 vCPUs, summing to 5.7 min.", "r²SCAN single point with band energies (12 atoms, 500 k-points, bands at 154 k-points, spin-polarised): 57 s on 16 vCPUs (Intel Xeon).", "Together these used 4.0 vCPU-hours."]}}